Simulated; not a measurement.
{"material": "Hf0.5Zr0.5O2 with Al on 12.5% of the cation sites and F on 6.25% of the anion sites, stress-free", "series": ["Hf0.5Zr0.5O2 with n Al on cation sites and n F on anion sites, in a cell of 32 formula units, stress-free: the number n changes", "Fluorite oxides with 4 Al on cation sites and 4 F on anion sites, in a cell of 32 formula units, stress-free: the host changes", "Hf0.5Zr0.5O2 with 4 X on cation sites and 4 F on anion sites, in a cell of 32 formula units, stress-free: the element X changes"], "method": "Plane-wave PAW DFT in our DFT code, with static nuclei, in a neutral periodic cell of 32 formula units, Hf14Zr14Al4O60F4. Structures were searched with the learned potential PET-MAD, which also proposed the steps, and relaxed on r²SCAN+rVV10's forces at the k-point (¼, ¼, ¼). Values in r²SCAN, PBEsol and LDA are each relaxed again in that functional, on its own lattice, and HSE06's are single points on the r²SCAN+rVV10 structures. Energies, gaps and charges are taken on four k-points that include Γ, after a search for lower electronic states, which also tries spin in the main method, and in the others if the gap is narrow. A gap is between the last filled and the first empty level there, a defect's included. The smooth cutoff is centred at 570 eV, or 510 eV in HSE06. The cell's edges are free and its angles held, but for the monoclinic phase's own. The polar phase's long axis is a, its polar and spacer layers alternate along b, and its polar axis is c. Space groups are those of the pure oxides. Each phase was tested for a plateau by relaxing its atoms further, towards 0.001 eV/Å, and then its cell if they moved, and any fall of over 0.5 meV per formula unit was kept. The cations are in one fixed quasi-random arrangement. Coordinations are Hoppe's effective ones, with their weighted bond lengths. PET-MAD tried each compensating vacancy or guest anion on each site in turn, separately in each stress-free phase. The search for the tetragonal phase leans against forms in which Hf and Zr lose their eighth bond, and of two searches for a sevenfold phase, one that keeps it whole is preferred to one that half collapses. Two cells' levels are lined up by the mean electrostatic potential at their O atoms. There is no vibrational, surface or interface energy.", "known_errors": ["The checks against measurements give mean differences, for r²SCAN+rVV10 unless another method is named. Our marks were set beforehand. A value's is in brackets, and changes between compositions or stresses have to be within 50% of their size, with 80% going the right way.", "The polar phase's lattice constants, against measured ones of HfO2 with Ce, Y or Zr and of ZrO2: 0.6% off on 16 values (mark 1%). This met our marks.", "The HSE06 gap, against a film of Hf0.5Zr0.5O2: 6% too high on 1 value (mark 10%). This met our marks.", "The tetragonal phase's energy over the monoclinic's at 0 K, against the heats of that change in hot HfO2 and ZrO2: 28% too high on 2 values (mark 30%); the change is 98% off. This missed our marks.", "Whether the dopants with which one lab found a high remanent polarisation (Y, La, Sr, Ba, Nd, Sm and Er) favour polar over monoclinic HfO2, at 6.25%, more than those with a low one (Al, Ga, In, Mg, Co and Ni): 42 of 42 pairs go the right way. This met our marks. The order within either group wasn't tested.", "Which way HfO2's phases move with more Y, Sr, Ba, Mg or Ce, against experiment: 5 of 6 go the right way. This met our marks. The wrong one is Mg's.", "Other dopants weren't checked, nor the effects of vacancies or strain.", "VASP's r²SCAN+rVV10 differs by 6% on 23 energies (of 36 meV per formula unit on average).", "In undoped crystals, on 33 energies (of 47 meV per formula unit on average), the differences from the RPA are 6% for r²SCAN+rVV10, 33% for r²SCAN, 13% for PBEsol, 35% for LDA and 50% for HSE06.", "A doped cell's stress-free phases are searched twice, the second time harder. So a lower form may remain.", "Another quasi-random arrangement of the dopants changed 84 energies between phases by 24% on average, and 28 meV per formula unit at most."], "doubts": ["Some of these results are doubtful; see the notes after them."], "energy_over_the_polar_phase_meV_per_formula_unit": {"monoclinic (P2₁/c)": {"r²SCAN+rVV10": -44.1, "r²SCAN": -57.4, "PBEsol": -56.3, "LDA": -47.1, "HSE06": -69.3, "methods_agree_on_the_sign": "yes"}, "antipolar orthorhombic (Pbca)": {"r²SCAN+rVV10": 14.6, "r²SCAN": 20.7, "PBEsol": 11.4, "LDA": 7.4, "HSE06": 21.1, "methods_agree_on_the_sign": "yes"}, "tetragonal (P4₂/nmc)": {"r²SCAN+rVV10": -23.1, "r²SCAN": -22.0, "PBEsol": -20.8, "LDA": -28.7, "HSE06": -22.2, "methods_agree_on_the_sign": "yes"}, "non-polar orthorhombic (Pbcn)": {"r²SCAN+rVV10": -8.8, "r²SCAN": -15.3, "HSE06": -15.4, "methods_agree_on_the_sign": "yes among these, but there is no value in PBEsol and LDA"}}, "lowest_of_these": {"r²SCAN+rVV10": "monoclinic", "r²SCAN": "monoclinic", "PBEsol": "monoclinic", "LDA": "monoclinic", "HSE06": "monoclinic"}, "r²SCAN+rVV10_over_the_polar_phase_in_two_other_quasi_random_arrangements_searched_once_meV_per_formula_unit": [{"monoclinic": -28.2, "antipolar": 21.3, "tetragonal": 2.0, "Pbcn": 36.1}, {"monoclinic": -27.8, "antipolar": 26.4, "tetragonal": 5.4}], "changes": {"from": "Hf0.5Zr0.5O2, stress-free", "the monoclinic (P2₁/c) phase's energy over the polar phase's, in meV per formula unit": {"r²SCAN+rVV10": -5.2, "r²SCAN": -1.7, "PBEsol": 0.1, "LDA": -2.9, "HSE06": -3.7, "methods_agree_on_the_sign": "too close to tell"}, "the antipolar orthorhombic (Pbca) phase's energy over the polar phase's, in meV per formula unit": {"r²SCAN+rVV10": 31.4, "r²SCAN": 33.7, "PBEsol": 25.4, "LDA": 23.3, "HSE06": 31.6, "methods_agree_on_the_sign": "yes"}, "the tetragonal (P4₂/nmc) phase's energy over the polar phase's, in meV per formula unit": {"r²SCAN+rVV10": -77.0, "r²SCAN": -78.4, "PBEsol": -71.3, "LDA": -67.9, "HSE06": -76.4, "methods_agree_on_the_sign": "yes"}, "the non-polar orthorhombic (Pbcn) phase's energy over the polar phase's, in meV per formula unit": {"r²SCAN+rVV10": -97.1, "r²SCAN": -61.8, "HSE06": -34.9, "methods_agree_on_the_sign": "yes among these, but there is no value in PBEsol and LDA"}, "the polar phase's gap, in eV": {"r²SCAN+rVV10": -0.05, "r²SCAN": -0.02, "PBEsol": -0.03, "LDA": -0.06, "HSE06": -0.06, "methods_agree_on_the_sign": "too close to tell"}, "the polar phase's last filled and first empty levels, in eV": {"HSE06": [-0.04, -0.1]}}, "phases": {"polar orthorhombic (Pca2₁)": {"search": "PET-MAD relaxed 363 starts, of which 244 kept this phase, and r²SCAN+rVV10 refined 18.", "r²SCAN+rVV10": {"a_b_c_A": [5.269, 4.99, 5.055], "volume_per_cation_site_A3": 33.22, "by_element": {"Al": {"coordination": 5.4, "bond_A": 1.906, "bader_charge_e": 2.6}, "Hf": {"coordination": 6.4, "bond_A": 2.114, "bader_charge_e": 2.73}, "Zr": {"coordination": 6.4, "bond_A": 2.131, "bader_charge_e": 2.69}, "O": {"coordination": 3.2, "bond_A": 2.086, "bader_charge_e": -1.38}, "F": {"coordination": 2.3, "bond_A": 2.144, "bader_charge_e": -0.85}}, "mean_anion_shifts_from_fluorite_A": {"tetragonal_along_a": 0.384, "polar_along_c": 0.195, "antipolar_along_c": 0.28}, "rms_shift_from_the_pure_phase_A": 0.22}, "r²SCAN": {"a_b_c_A": [5.295, 4.999, 5.07]}, "PBEsol": {"a_b_c_A": [5.26, 4.988, 5.05]}, "LDA": {"a_b_c_A": [5.202, 4.951, 5.006]}, "gap_eV": {"r²SCAN+rVV10": 4.53, "r²SCAN": 4.56, "PBEsol": 4.0, "LDA": 3.99, "HSE06": 5.66}, "lowest_sites_found": [{"what": "F", "bonded_sites": ["Al", "Hf", "Zr"], "nearest_dopant_A": 2.0}, {"what": "F", "bonded_sites": ["Hf", "Hf", "Zr"], "nearest_dopant_A": 4.2}, {"what": "F", "bonded_sites": ["Al", "Al", "Hf", "Zr"], "nearest_dopant_A": 2.1}, {"what": "F", "bonded_sites": ["Al", "Hf", "Zr"], "nearest_dopant_A": 2.1}]}, "monoclinic (P2₁/c)": {"search": "PET-MAD relaxed 251 starts, of which 251 kept this phase, and r²SCAN+rVV10 refined 18.", "r²SCAN+rVV10": {"a_b_c_A": [5.332, 5.08, 5.104], "angles_deg": [90.0, 90.0, 97.8], "volume_per_cation_site_A3": 34.24, "by_element": {"Al": {"coordination": 5.1, "bond_A": 1.88, "bader_charge_e": 2.6}, "Hf": {"coordination": 6.5, "bond_A": 2.118, "bader_charge_e": 2.73}, "Zr": {"coordination": 6.4, "bond_A": 2.124, "bader_charge_e": 2.68}, "O": {"coordination": 3.2, "bond_A": 2.085, "bader_charge_e": -1.38}, "F": {"coordination": 2.0, "bond_A": 2.065, "bader_charge_e": -0.85}}}, "r²SCAN": {"a_b_c_A": [5.348, 5.092, 5.114], "angles_deg": [90.0, 90.0, 97.8]}, "PBEsol": {"a_b_c_A": [5.317, 5.074, 5.114], "angles_deg": [90.0, 90.0, 98.2]}, "LDA": {"a_b_c_A": [5.263, 5.032, 5.08], "angles_deg": [90.0, 90.0, 98.3]}, "gap_eV": {"r²SCAN+rVV10": 4.46, "r²SCAN": 4.48, "PBEsol": 3.87, "LDA": 3.83, "HSE06": 5.58}, "last_filled_and_first_empty_levels'_shifts_from_the_polar_phase_eV": {"HSE06": [0.02, -0.07]}, "lowest_sites_found": [{"what": "F", "bonded_sites": ["Al", "Hf", "Zr"], "nearest_dopant_A": 2.0}, {"what": "F", "bonded_sites": ["Al", "Hf", "Zr"], "nearest_dopant_A": 2.2}, {"what": "F", "bonded_sites": ["Al", "Al", "Hf", "Hf"], "nearest_dopant_A": 2.1}, {"what": "F", "bonded_sites": ["Al", "Zr", "Zr"], "nearest_dopant_A": 2.0}]}, "antipolar orthorhombic (Pbca)": {"search": "PET-MAD relaxed 251 starts, of which 249 kept this phase, and r²SCAN+rVV10 refined 18.", "r²SCAN+rVV10": {"a_b_c_A": [5.205, 4.997, 5.049], "volume_per_cation_site_A3": 32.83, "by_element": {"Al": {"coordination": 4.9, "bond_A": 1.904, "bader_charge_e": 2.6}, "Hf": {"coordination": 6.7, "bond_A": 2.126, "bader_charge_e": 2.73}, "Zr": {"coordination": 6.8, "bond_A": 2.137, "bader_charge_e": 2.7}, "O": {"coordination": 3.3, "bond_A": 2.097, "bader_charge_e": -1.38}, "F": {"coordination": 2.1, "bond_A": 2.131, "bader_charge_e": -0.84}}}, "r²SCAN": {"a_b_c_A": [5.218, 5.012, 5.064]}, "PBEsol": {"a_b_c_A": [5.201, 4.993, 5.044]}, "LDA": {"a_b_c_A": [5.157, 4.952, 4.998]}, "gap_eV": {"r²SCAN+rVV10": 4.33, "r²SCAN": 4.33, "PBEsol": 3.82, "LDA": 3.82, "HSE06": 5.48}, "last_filled_and_first_empty_levels'_shifts_from_the_polar_phase_eV": {"HSE06": [0.1, -0.08]}, "lowest_sites_found": [{"what": "F", "bonded_sites": ["Al", "Zr", "Zr"], "nearest_dopant_A": 2.1}, {"what": "F", "bonded_sites": ["Al", "Zr", "Zr"], "nearest_dopant_A": 2.1}, {"what": "F", "bonded_sites": ["Al", "Zr", "Zr"], "nearest_dopant_A": 2.1}, {"what": "F", "bonded_sites": ["Al", "Hf", "Hf"], "nearest_dopant_A": 2.0}]}, "tetragonal (P4₂/nmc)": {"search": "PET-MAD relaxed 267 starts, of which 259 kept this phase, and r²SCAN+rVV10 refined 18.", "r²SCAN+rVV10": {"a_b_c_A": [5.227, 5.035, 5.023], "volume_per_cation_site_A3": 33.05, "by_element": {"Al": {"coordination": 5.0, "bond_A": 1.864, "bader_charge_e": 2.6}, "Hf": {"coordination": 6.3, "bond_A": 2.116, "bader_charge_e": 2.73}, "Zr": {"coordination": 6.4, "bond_A": 2.135, "bader_charge_e": 2.69}, "O": {"coordination": 3.1, "bond_A": 2.087, "bader_charge_e": -1.38}, "F": {"coordination": 1.8, "bond_A": 1.987, "bader_charge_e": -0.86}}, "rms_shift_from_the_pure_phase_A": 0.32, "share_of_Hf_and_Zr_with_eight_bonds_of_those_that_vacancies_allow": 0.54}, "r²SCAN": {"a_b_c_A": [5.284, 5.071, 5.011]}, "PBEsol": {"a_b_c_A": [5.214, 5.032, 5.021]}, "LDA": {"a_b_c_A": [5.148, 4.986, 4.988]}, "gap_eV": {"r²SCAN+rVV10": 4.57, "r²SCAN": 4.64, "PBEsol": 4.05, "LDA": 4.01, "HSE06": 5.74}, "last_filled_and_first_empty_levels'_shifts_from_the_polar_phase_eV": {"HSE06": [-0.03, 0.05]}, "lowest_sites_found": [{"what": "F", "bonded_sites": ["Al", "Al", "Hf", "Hf"], "nearest_dopant_A": 2.1}, {"what": "F", "bonded_sites": ["Al", "Al", "Hf", "Zr"], "nearest_dopant_A": 2.1}, {"what": "F", "bonded_sites": ["Al", "Zr", "Zr", "Zr"], "nearest_dopant_A": 2.1}, {"what": "F", "bonded_sites": ["Hf", "Hf", "Zr", "Zr"], "nearest_dopant_A": 4.1}]}, "non-polar orthorhombic (Pbcn)": {"search": "PET-MAD relaxed 403 starts, of which 264 kept this phase, and r²SCAN+rVV10 refined 18.", "r²SCAN+rVV10": {"a_b_c_A": [5.312, 4.962, 5.1], "volume_per_cation_site_A3": 33.61, "by_element": {"Al": {"coordination": 5.6, "bond_A": 1.898, "bader_charge_e": 2.61}, "Hf": {"coordination": 5.8, "bond_A": 2.084, "bader_charge_e": 2.73}, "Zr": {"coordination": 6.5, "bond_A": 2.141, "bader_charge_e": 2.7}, "O": {"coordination": 3.0, "bond_A": 2.079, "bader_charge_e": -1.38}, "F": {"coordination": 1.9, "bond_A": 2.014, "bader_charge_e": -0.87}}}, "r²SCAN": {"a_b_c_A": [5.378, 4.959, 5.121]}, "gap_eV": {"r²SCAN+rVV10": 4.62, "r²SCAN": 4.7, "HSE06": 5.79}, "last_filled_and_first_empty_levels'_shifts_from_the_polar_phase_eV": {"HSE06": [-0.05, 0.08]}, "lowest_sites_found": [{"what": "F", "bonded_sites": ["Al", "Hf", "Zr"], "nearest_dopant_A": 2.0}, {"what": "F", "bonded_sites": ["Al", "Zr", "Zr"], "nearest_dopant_A": 2.0}, {"what": "F", "bonded_sites": ["Al", "Al", "Hf"], "nearest_dopant_A": 2.0}, {"what": "F", "bonded_sites": ["Al", "Hf", "Zr"], "nearest_dopant_A": 2.0}]}}, "r²SCAN+rVV10_structure_of_the_polar_phase": {"cell_A": [[10.537, 0.0, 0.0], [0.0, 9.979, 0.0], [0.0, 0.0, 10.11]], "fractional_positions": {"Al": "0.0286 0.9961 0.0142; 0.1988 0.5117 0.2622; 0.5442 0.4893 0.5060; 0.4928 0.7621 0.7810", "Hf": "0.0177 0.0089 0.4946; 0.9799 0.2363 0.7489; 0.0090 0.5001 0.5027; 0.9837 0.7453 0.2489; 0.2664 0.2504 0.4986; 0.2599 0.7274 0.4750; 0.4975 0.2577 0.2688; 0.4862 0.2349 0.7386; 0.5302 0.5276 0.9860; 0.4800 0.7316 0.2448; 0.7260 0.0028 0.7537; 0.7640 0.2418 0.9959; 0.7677 0.2335 0.4947; 0.7740 0.7529 0.9951", "Zr": "0.9831 0.2368 0.2395; 0.0176 0.5123 0.0002; 0.9885 0.7511 0.7532; 0.2382 0.0099 0.2513; 0.2281 0.0139 0.7576; 0.2500 0.2441 0.0040; 0.2365 0.5072 0.7440; 0.2652 0.7425 0.9937; 0.5047 0.0145 0.0124; 0.5124 0.9945 0.4988; 0.7346 0.0055 0.2425; 0.7306 0.5077 0.2471; 0.7413 0.5089 0.7428; 0.7627 0.7408 0.5032", "O": "0.1371 0.1385 0.1250; 0.1157 0.1451 0.3750; 0.1356 0.1478 0.6270; 0.1000 0.1361 0.8811; 0.0739 0.4053 0.1753; 0.1799 0.4103 0.4221; 0.0685 0.4062 0.6769; 0.1904 0.4147 0.9237; 0.1440 0.6397 0.1276; 0.0972 0.6335 0.3732; 0.1468 0.6412 0.6190; 0.1190 0.6457 0.8722; 0.0683 0.9078 0.1723; 0.1798 0.9006 0.4176; 0.0756 0.9084 0.6684; 0.1743 0.9110 0.9272; 0.3884 0.1443 0.1307; 0.3664 0.1145 0.3776; 0.3833 0.0949 0.6285; 0.3518 0.1274 0.8786; 0.4341 0.3562 0.4338; 0.3194 0.3383 0.6790; 0.4027 0.6295 0.0890; 0.3265 0.6201 0.3237; 0.3809 0.6226 0.8356; 0.3266 0.8635 0.1544; 0.4230 0.8361 0.4182; 0.4224 0.8642 0.9052; 0.6402 0.1457 0.1266; 0.6150 0.1363 0.3765; 0.6326 0.1346 0.6252; 0.5975 0.1473 0.8791; 0.5633 0.4097 0.1583; 0.6723 0.3906 0.4133; 0.5684 0.4000 0.6705; 0.6828 0.4119 0.9179; 0.6432 0.6461 0.1155; 0.5898 0.6185 0.3671; 0.6461 0.6147 0.6034; 0.6205 0.6644 0.8605; 0.5645 0.9084 0.1789; 0.6777 0.9009 0.4219; 0.5638 0.8847 0.6740; 0.6767 0.9171 0.9341; 0.8958 0.1006 0.1019; 0.8658 0.1031 0.3648; 0.8860 0.1018 0.6155; 0.8409 0.1277 0.8530; 0.8186 0.3398 0.1722; 0.9279 0.3387 0.4199; 0.8224 0.3454 0.6613; 0.9340 0.3471 0.9235; 0.8900 0.6086 0.1250; 0.8525 0.6049 0.3772; 0.8958 0.6130 0.6273; 0.8684 0.6148 0.8753; 0.8169 0.8381 0.1777; 0.9317 0.8429 0.4259; 0.8168 0.8414 0.6815; 0.9336 0.8627 0.9288", "F": "0.3083 0.3800 0.1823; 0.4308 0.3572 0.9227; 0.3955 0.5871 0.5737; 0.3190 0.8305 0.6666"}}, "notes_on_the_results": {"doubts": ["Of two searches for the stress-free polar phase, before any neutral vacancy was added, the less distorted cell was kept, which lay 17% of the way to another phase or variant. The other, at 40%, was 10 meV per formula unit lower in r²SCAN+rVV10.", "The cell that is listed as tetragonal is so only on average. It has distorted with the cell's own period, and only 54% of the Hf and Zr that could have eight bonds keep them. An undistorted tetragonal phase would lie higher.", "In PBEsol, the Pbcn phase distorted past our own limits for counting it as that phase. It ended 0.34 Å rms from the pure Pbcn phase, with 0 atoms over 0.7 Å from its sites, and 46% of the way to the tetragonal phase.", "In LDA, the Pbcn phase relaxed to a structure nearer to the tetragonal phase. It ended 0.34 Å rms from the pure tetragonal phase, with 1 atom over 0.7 Å from its sites, and 25% of the way to the polar phase."]}, "run_times": ["one phase's search with PET-MAD, and its r²SCAN+rVV10 relaxations in our DFT code, 20 runs (96 atoms): 735 to 6,922 s each on 8 vCPUs (AMD EPYC, Intel Xeon).", "tighter r²SCAN+rVV10 relaxations of the phases in our DFT code, 14 runs (96 atoms): 78 to 185 s each on 8 vCPUs (AMD EPYC, Intel Xeon).", "r²SCAN+rVV10 single points in our DFT code, with a search for lower electronic states and Bader charges (96 atoms): 1,741 s on 8 vCPUs (Intel Xeon).", "the phases, bands and saddle relaxed again in r²SCAN, in our DFT code, with steps from PET-MAD (96 atoms): 2,870 s on 8 vCPUs (Intel Xeon).", "tighter r²SCAN relaxations of the phases in our DFT code (96 atoms): 463 s on 8 vCPUs (Intel Xeon).", "r²SCAN single points in our DFT code, with a search for lower electronic states (96 atoms): 788 s on 8 vCPUs (AMD EPYC).", "the phases, bands and saddle relaxed again in PBEsol, in our DFT code, with steps from PET-MAD (96 atoms): 1,865 s on 8 vCPUs (Intel Xeon).", "tighter PBEsol relaxations of the phases in our DFT code (96 atoms): 507 s on 8 vCPUs (Intel Xeon).", "PBEsol single points in our DFT code, with a search for lower electronic states (96 atoms): 165 s on 8 vCPUs (Intel Xeon).", "the phases, bands and saddle relaxed again in LDA, in our DFT code, with steps from PET-MAD (96 atoms): 1,549 s on 8 vCPUs (Intel Xeon).", "tighter LDA relaxations of the phases in our DFT code (96 atoms): 462 s on 8 vCPUs (Intel Xeon).", "LDA single points in our DFT code, with a search for lower electronic states (96 atoms): 709 s on 8 vCPUs (Intel Xeon).", "HSE06 single points in our DFT code, with a search for lower electronic states (96 atoms): 5,773 s on 16 vCPUs (Intel Xeon).", "r²SCAN+rVV10 single points in our DFT code, with a search for lower electronic states, 2 runs (96 atoms): 310 to 628 s each on 8 vCPUs (Intel Xeon)."]}